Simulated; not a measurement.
{"formula": "RaHf(BO3)2", "space_group": "R-3c", "property": "band gap", "method": {"name": "HSE06, without phonons or spin–orbit coupling, but for the values that name the coupling", "program": "dft"}, "notes": ["The change that spin–orbit coupling makes to the gap is from HSE06 made self-consistent with it.", "The remaining notes are on the crystal's structure and ground state.", "Nearly all the compounds of Ra from which the hull is built are copies of like elements' compounds, so a missing competing phase is likelier than usual."], "structure": {"cell": {"a": 5.221, "c": 33.993}, "sites": [["Ra", "6a", 0, 0, 0.25], ["Hf", "6b", 0, 0, 0], ["B", "12c", 0, 0, 0.1313], ["O", "36f", 0.032, 0.4888, 0.297]], "relaxed_in": "r²SCAN", "starting_structure": "a guess, made by putting other elements into another crystal's structure, with its cell estimated from like compounds, by learned potentials and a fit to DFT's volumes"}, "values": {"band_gap_eV": 6.06, "gap_type": "direct", "valence_top_at": "Γ", "conduction_bottom_at": "Γ", "least_direct_gap_eV": 6.06, "band_gap_with_spin_orbit_eV": 6.06, "least_direct_gap_with_spin_orbit_eV": 6.06}, "ground_state": {"method": "r²SCAN", "program": "dft", "energy_above_hull_meV_per_atom": 0, "band_gap_eV": 5.01, "band_gap_with_spin_orbit_eV": 5.0, "magnetic_order": "none"}, "notes_on_the_results": {"on_the_method": {"known_error": "In our tests on 19 crystals other than halides to which it gave over 6 eV, HSE06 missed the measured gap, mostly an edge of absorption, by 0.65 eV on average, and was usually too narrow."}}, "run_times": {"this_property": ["HSE06 single point with band energies (20 atoms, 25 k-points, bands at 1 k-point): 23 s on 32 vCPUs (Intel Xeon).", "HSE06 single point (20 atoms, 16 k-points): 16 s on 16 vCPUs (Intel Xeon).", "HSE06+SOC single point (20 atoms, 16 k-points): 3.1 min on 32 vCPUs (Intel Xeon).", "Together these used 2.0 vCPU-hours."]}}